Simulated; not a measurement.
{"formula": "W2Ni8Pt", "space_group": "C2/m", "property": "Bader charges", "method": {"name": "r²SCAN, with Bader's analysis of the density", "program": "our DFT code", "known_error": "In our tests on over 100 crystals, our DFT code's and VASP's mean charges of an element differed by 0.01 e in the median, and by about 0.3 e at most, in perchlorates, where our DFT code's match a calculation with all the electrons."}, "notes": ["Sites are numbered by element in the order of the structure's list, and are given only where an element's atoms differ by 0.05 e or more.", "A Bader charge is not an oxidation state: in a salt it's usually smaller, and in an alloy it also counts how the atoms share the space.", "Our own script averages the atoms' charges, and gives any maximum of the density on a bond between two like atoms of a non-metal or metalloid to those atoms.", "Electrons between the atoms, as in an electride, count as an atom's unless the density has a maximum there.", "The values leave out spin–orbit coupling."], "caution": "The crystal's structure or ground state is in some doubt; see the notes after the results.", "structure": {"cell": {"a": 13.091, "b": 3.64, "c": 5.609, "beta": 103.79}, "sites": [["W", "4i", 0.3579, 0, 0.8039], ["Ni", "4i", 0.0905, 0, 0.4603], ["Ni", "4i", 0.1839, 0, 0.9081], ["Ni", "4i", 0.2706, 0, 0.3642], ["Ni", "4i", 0.4515, 0, 0.273], ["Pt", "2a", 0, 0, 0]], "relaxed_in": "r²SCAN", "starting_structure": "a calculated one from the Alexandria database"}, "values": {"mean_charges_e": {"W": 0.94, "Ni": -0.12, "Pt": -0.91}, "charges_of_unlike_sites_e": {"Ni1": -0.09, "Ni2": -0.16, "Ni3": -0.21, "Ni4": -0.02}, "mean_basin_volumes_Å3": {"W": 13.2, "Ni": 10.9, "Pt": 16.3}}, "ground_state": {"method": "r²SCAN", "program": "our DFT code", "energy_above_hull_meV_per_atom": 52, "magnetic_order": "antiferromagnetic", "kind_of_order_is_decided_in_this_method": false}, "notes_on_the_results": {"notes": ["The remaining notes are on the crystal's structure and ground state.", "The magnetic order is undecided, since the lowest states are too close to rank with confidence. Only some starts reach its moments, and DFT often gives such a metal moments that the real one lacks, so this one's may not be real."]}, "run_times": {"this_property": ["Our DFT code, r²SCAN single point with Bader charges (22 atoms, 432 k-points, spin-polarised): 3.0 min on 16 vCPUs (AMD EPYC)."]}}